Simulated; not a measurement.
{"property": "adsorption energy", "adsorbate": "Si(nPr)Cl3", "adsorbate_name": "trichloro(propyl)silane", "adsorbate_formula": "C3H7Cl3Si", "surface": "bare β-Mo₂N(001)", "definition": "The energy of the slab with one adsorbate, less those of the relaxed clean slab and the free adsorbate, so that a negative one means binding. It has no zero-point, thermal or spin–orbit term.", "method": "Plane-wave PAW DFT, with a dipole correction and Gaussian smearing of 0.2 eV, extrapolated to none. r²SCAN+rVV10 relaxed the slabs at a cutoff of 570 eV with a shifted 2×2 mesh, and their energies are single points with a Γ-centred 3×3 mesh. rev-vdW-DF2 and vdW-DF2 each relaxed the lowest structure and its references again, with no search of its own (so a looser form may be lower in it) and with the slab scaled to its own lattice, at 510 eV (570 for vdW-DF2). The free adsorbate is in a box, at Γ with 0.01 eV of smearing, relaxed from a conformer that the learned potential OrbMol chose. The DFT code's cutoffs are the middle of a smooth edge, and its single points have its search for lower electronic states. The slab's runs have no spin, though r²SCAN+rVV10 would lower the clean one's free energy at this smearing by 0.04 eV by making it magnetic, which is probably an artefact.", "slab": "The slab was cut from the bulk crystal, with 4 atomic layers. The lowest 2 are held at the bulk's places. The best arrangements from annealing with the learned potential PET-MAD-S were at most 0.01 eV lower in DFT. Its cell has 64 Mo and 32 N, and one adsorbate on one side, which is 0.69 per nm².", "search": "The learned potential PET-MAD with D3 and another learned potential proposed poses from 240 starts and 48 further moves. DFT took a few steps in 13 trials, and went on to relax 4. The search was for the whole molecule, and didn't look for its reactions, whose products may lie much lower. Starts were put in contact, so a barrier may lie between the gas and a structure here.", "known_errors": "Against 5 measured energies of small molecules on RuO₂, IrO₂ and TiN, r²SCAN+rVV10 failed our check. It missed them by 0.47 eV on average (41% of their mean), mostly binding too strongly. The other methods' errors in the energies were 31% in rev-vdW-DF2, 17% in vdW-DF2 and 36% in RPBE. None of those adsorbates had Cl or Si. Against the RPA on its own structures, on Cu, Ru, Mo and TiN, r²SCAN+rVV10 bound molecules more strongly by 0.42 eV on average (44%, in 38 cases), and atoms and radicals by 0.45 eV (12%, in 17). rev-vdW-DF2 did so by 21% and 13%. In 70 random cases, two searches that were at least as thorough as this one differed by over 0.05 eV in five (by up to 1.2 eV, or about 50%), and in a sixth only one of them found a minimum with the molecule whole. So a lower structure is missed in a few per cent or more. In 25 cases, 1.3 to 2 times the area moved the energy by 0.02 eV on average (1%), and 0.19 at most. On ten metallic faces two more held layers moved CO's and O's energies by 0.06 eV on average (2%), and by 0.13 at most.", "notes": ["The energies here count from a higher, metastable form."], "adsorption_energy_eV": {"r²SCAN+rVV10": -2.1, "rev-vdW-DF2": -1.77, "vdW-DF2": null}, "why_null": {"vdW-DF2": "It didn't keep this form in that functional. It is split into C3H7Cl2Si (bonded to the surface's Mo and N) and Cl (bonded to the surface's Mo). Within the adsorbate 1 Si–Cl bond opened. Within the slab 1 Mo–N bond opened."}, "agreement": "The 2 functionals agree on the sign. They span 0.33 eV, or 16% of r²SCAN+rVV10's value.", "lower_product_from_another_start": {"about": "So in r²SCAN+rVV10 the whole adsorbate is at best metastable. The barrier to this wasn't calculated and may be high, and other products may lie lower.", "binding": "It is split into C3H7Cl2Si (bonded to the surface's Mo) and Cl (bonded to the surface's Mo). Within the adsorbate 1 Si–Cl bond opened.", "energy_from_the_same_zero_eV": {"r²SCAN+rVV10": -3.71, "rev-vdW-DF2": -3.37, "vdW-DF2": -2.9}}, "in_r²SCAN+rVV10": {"geometry": {"about": "A bond here is a distance within 0.4 Å of the sum of two covalent radii, or 0.3 Å with H.", "binding": "Its Si is bonded to 1 N of the surface; 2 of its Cl are each bonded to 1 Mo of the surface. Within the slab 1 Mo–N bond opened.", "bonds_to_the_surface": {"adsorbate Si (which had bonds to 1 C and 3 Cl) to surface N (which had bonds to 5 Mo)": {"ang": [1.73], "bond_index_ICOBI": [0.88]}, "adsorbate Cl (which had bonds to 1 Si) to surface Mo (which had 3 N among its neighbours)": {"ang": [2.5, 2.52], "bond_index_ICOBI": [0.39, 0.37]}}, "height_of_its_lowest_Cl_over_the_outermost_Mo_and_N_ang": 2.4, "its_most_changed_bonds_free_and_adsorbed_ang": {"Si–Cl": [[2.042, 2.401], [2.04, 2.348], [2.041, 2.098]], "Si–C": [[1.846, 1.872]]}, "largest_move_in_the_slab_but_for_H_ang": {"N": 0.68}, "shortest_distance_to_its_periodic_images_ang": 6.9}, "parts_of_the_energy_eV": {"straining_the_slab": 1.13, "straining_the_adsorbate": 3.16, "joining_the_two_in_those_shapes": -6.39}, "rVV10's_term_within_the_whole_eV": -0.74, "bader_charges_e": {"net_on_the_adsorbate's_atoms": 0.03, "at_its_closest_bonds_before_and_after": {"adsorbate Si (which had bonds to 1 C and 3 Cl)": [2.98, 2.9], "surface N (which had bonds to 5 Mo)": [-1.52, -1.83], "adsorbate Cl (which had bonds to 1 Si)": [-0.78, -0.7], "surface Mo (which had 3 N among its neighbours)": [0.94, 0.98]}}, "dipole_of_the_free_adsorbate_debye": 2.16, "work_function_clean_and_covered_eV": [3.79, 3.73], "d_band_centre_of_the_clean_site_from_the_fermi_level_eV": {"Mo": -0.35}, "other_relaxed_structures": [{"binding": "Its Si is bonded to 1 N of the surface; 3 of its Cl are each bonded to 1 Mo of the surface.", "closest_bonds": ["adsorbate Si (which had bonds to 1 C and 3 Cl) to surface N (which had bonds to 5 Mo), 1.75 Å", "adsorbate Cl (which had bonds to 1 Si) to surface Mo (which had 2 N among its neighbours), 2.51 Å"], "energy_from_the_same_zero_eV": -1.95}, {"binding": "2 of its Cl are each bonded to 1 Mo of the surface.", "closest_bonds": ["adsorbate Cl (which had bonds to 1 Si) to surface Mo (which had 3 N among its neighbours), 2.69 Å", "adsorbate Cl (which had bonds to 1 Si) to surface Mo (which had 2 N among its neighbours), 2.71 Å"], "energy_from_the_same_zero_eV": -1.22}], "structure": {"about": "In Å, from the slab's nearest atom, with z along the outward normal.", "cell_ang": [[12.014, 0.0, 0.0], [0.0, 12.014, 0.0], [0.0, 0.0, 27.0]], "adsorbate": ["Si -0.20 0.23 1.71", "C 2.76 -1.43 2.50", "C 1.36 -1.78 3.01", "C 0.47 -0.55 3.27", "H 3.29 -0.79 3.21", "H 2.71 -0.88 1.55", "H 3.35 -2.33 2.34", "H 0.87 -2.46 2.31", "H 1.46 -2.33 3.95", "H 1.03 0.21 3.83", "H -0.40 -0.84 3.86", "Cl 1.50 1.84 1.61", "Cl -1.85 -1.52 1.60", "Cl -1.70 1.69 1.94"], "nearest_atoms_of_the_slab": ["N 0.00 0.00 0.00", "Mo -1.48 -1.35 -0.87", "Mo 1.35 1.48 -0.88", "Mo 1.38 -1.39 -1.09", "Mo -1.53 1.52 -1.05", "N 2.90 -2.91 -0.72", "N -3.06 -2.93 -0.88", "N 2.92 3.06 -0.87", "Mo 4.44 -1.44 -0.98", "N -3.06 3.06 -0.73", "Mo -4.58 -1.45 -1.10", "Mo 1.44 4.58 -1.10", "Mo 1.43 -4.44 -0.98", "Mo -0.09 0.08 -2.88"]}}, "as_the_other_functionals_relaxed_it": {"rev-vdW-DF2": {"lattice_longer_by_percent": 0.3, "binding": "Its Si is bonded to 1 N of the surface; 3 of its Cl are each bonded to 1 Mo of the surface. Within the slab 1 Mo–N bond opened.", "bond_from_its_Si_to_N_ang": 1.75}}, "orbital_levels_from_the_vacuum_eV": {"about": "An empty level within 1.2 eV of the vacuum is left out.", "r²SCAN+rVV10": {"free_adsorbate": {"highest_filled": -7.87}}}, "runs_below": "They are those on the slab with its adsorbate, and any that ran out of memory. The references' had like inputs, and are left out with their warnings. The first steps were stopped after six on purpose, which the DFT code can call a failure.", "run_times": ["relaxations with a learned potential, and not DFT (110 atoms): 32 s on one shared H100.", "search for poses with the learned potential PET-MAD-S 1.6.0 and D3 (110 atoms): 1,318 s on 16 vCPUs (AMD EPYC).", "r²SCAN+rVV10 first steps from several poses in the DFT code, 4 runs (110 atoms): 917 to 1,298 s each on 8 vCPUs (AMD EPYC, Intel Xeon).", "r²SCAN+rVV10 relaxation, 4 runs (110 atoms): 339 to 1,489 s each on 8 vCPUs (AMD EPYC, Intel Xeon).", "r²SCAN+rVV10 single point, 4 runs (110 atoms): 350 to 790 s each on 16 vCPUs (AMD EPYC, Intel Xeon).", "rev-vdW-DF2 relaxation, 2 runs (110 atoms): 724 to 893 s each on 8 vCPUs (AMD EPYC).", "rev-vdW-DF2 single point, 2 runs (110 atoms): 120 to 318 s each on 16 vCPUs (AMD EPYC, Intel Xeon).", "vdW-DF2 relaxation, 2 runs (110 atoms): 794 to 1,671 s each on 8 vCPUs (AMD EPYC, Intel Xeon).", "vdW-DF2 single point, 2 runs (110 atoms): 129 to 151 s each on 16 vCPUs (AMD EPYC, Intel Xeon)."]}